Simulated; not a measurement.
{"formula": "Sr2Zr3O8", "space_group": "C2/m", "property": "point defect", "of": {"defect": "Li on Sr's site"}, "method": {"name": "HSE06 supercell at one k-point, with the atoms held where r²SCAN left them after a search in PBEsol, and corrected for its size", "program": "VASP 6.6.1, with our DFT code for the band gap and the permittivities, and pydefect 0.10.1 for the correction", "known_error": "Only two deep acceptors' levels were checked, which were 0.06 and 0.13 eV deeper than measured; it binds localised holes less deeply than our study in r²SCAN, by up to 2 eV in the widest gaps."}, "notes": ["Charges from +3 to −1 were calculated, in a supercell of 65 atoms whose images lie 10.0 Å apart. There, at one mean-value k-point, away from Γ, VASP relaxed 16 defect structures with PBEsol, and then, with r²SCAN, the best at each charge that the defect held. A relaxation stops, often at its first step in the second functional, once it is predicted to gain under 4 meV more in the first or 8 meV in the second, and that gain is counted. One that runs out of steps may have up to 50 meV left. The size correction (after Kumagai and Oba) uses a static permittivity of 9.8 to 19.8 by axis.", "This Li has no valence electron left to give once the defect's charge is −1, so at +1 the further holes are on the host's atoms. Only the nearest neighbours are listed, so longer bonds may be left out.", "The remaining notes are on the crystal's structure and ground state.", "The gap in r²SCAN is typically 20 to 30% too narrow, by our tests."], "caution": "Some of these results are doubtful; see the notes after them.", "structure": {"cell": {"a": 11.857, "b": 6.581, "c": 5.492, "beta": 110.93}, "sites": [["Sr", "4i", 0.2801, 0, 0.842], ["Zr", "2a", 0, 0, 0], ["Zr", "4h", 0, 0.2631, 0.5], ["O", "4i", 0.0966, 0, 0.4079], ["O", "4i", 0.3972, 0, 0.5465], ["O", "8j", 0.1037, 0.2163, 0.8916]], "relaxed_in": "r²SCAN", "starting_structure": "a guess, made by putting other elements into a structure that a learned potential had relaxed, and scaling its cell"}, "values": {"host_band_gap_eV": 5.5, "stable_charges": [1, -1], "further_charges_may_be_stable": true, "transition_levels": [{"charges": "+1/-1", "above_valence_band_eV": 0.94, "below_conduction_band_eV": 4.57}]}, "ground_state": {"method": "r²SCAN", "program": "our DFT code", "energy_above_hull_meV_per_atom": 62, "magnetic_order": "none"}, "notes_on_the_results": {"notes": ["VASP then ran HSE06 on three of the defect's structures and on the perfect cell, with the atoms held. Those are the states that were stable in r²SCAN or might become so, and the hybrid hasn't tested any other charge. The valence-band top is the perfect cell's highest level, moved by r²SCAN's step from its k-point to the true top, and the gap of 5.5 eV is HSE06's by our DFT code.", "As the Fermi level rises through the gap, the defect's charge goes from +1 to −1. (+1/−1) lies 0.94 eV above the valence-band top and 4.57 eV below the conduction-band bottom. It takes more than one electron at once, but there the charge 0 lies 0.09 eV higher, so near that a negative U isn't shown.", "Counting from the valence-band top, the study from r²SCAN's energies, in the same gap, has (+1/0) unsettled at 0.49 eV; (0/−1) at 1.19 eV. That study's energy at a charge of 0 isn't plain r²SCAN's, whose self-interaction tends to spread a carrier. The trapped hole's energy is taken from its orbital, as calculated in the same structure without that carrier.", "At a charge of −1, it has 3 O at 2.00 to 2.04 Å, where Sr had 6 O at 2.47 to 2.62 Å (of which 3 O are now 3.50 to 3.65 Å away), and lies 1.0 Å off the site. At a charge of +1, it has 4 O at 1.89 to 2.58 Å, where Sr had 6 O at 2.47 to 2.62 Å (of which 2 O are now 3.08 to 3.20 Å away), and lies 0.6 Å off the site, and one O atom has moved 1.4 Å off its site, and two O have formed a bond of 1.51 Å.", "At a charge of +1, HSE06 leaves a force of 0.7 eV/Å, net of any in the perfect cell, on an atom, so that state might gain up to some tenths of an eV by relaxing. With self-interaction taken out, the study in r²SCAN traps a hole 1.19 eV from the valence-band top, at a charge of 0. Methods can differ by half an eV or more on such a carrier, even on one structure.", "HSE06 often makes so wide a gap too narrow, by a few tenths of an eV or, in the widest, by over 2 eV, so levels may lie further from one edge or both than is given, and one just inside the true gap may be missed."]}, "run_times": {"this_property": ["Our DFT code, r²SCAN single point (13 atoms, 48 k-points): 6 s on 4 vCPUs (AMD EPYC).", "Our DFT code, HSE06 single point with band energies (13 atoms, 30 k-points, bands at 6 k-points): 82 s on 16 vCPUs (AMD EPYC).", "Our DFT code, r²SCAN single point with band energies (13 atoms, 100 k-points, bands at 4 k-points): 10 s on 4 vCPUs (AMD EPYC).", "Our DFT code, r²SCAN DFPT Γ-point phonons, permittivity and Born charges with their ground state (13 atoms, 48 k-points, further k-points of its own for the field's response): 20 s on 16 vCPUs (AMD EPYC).", "pydefect, finite-size charge corrections, 27 runs: 2 to 3 s each on 4 vCPUs (AMD EPYC), summing to 64 s.", "Its runs, timed or not, include those on the perfect crystal, and the semilocal search for the defect's structures."]}}